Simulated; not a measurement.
{"formula": "CdIn2Cl2F2", "space_group": "C2/m", "property": "relaxed structure and formation energy", "method": {"name": "r²SCAN+rVV10", "program": "dft", "known_error": "On layered crystals in our tests, it missed measured formation enthalpies by 0.08 eV per atom and volumes by 1.9% on average. Its competing phases and elements may have used any of our builds. Put on one zero, their energies agreed within 0.13 meV per atom in nine of ten, but about one magnetic run in fifty ended in another state."}, "notes": ["The hull is built from a list of measured and predicted phases of these elements, in the same method. Most of those were relaxed by a learned potential and then loosely by DFT, which in a few left the potential's cell as it was.", "The formation energy is relative to hcp Cd, fcc In, Cl₂ molecules and F₂ molecules.", "Our list of phases has no other structure of this formula, so none was compared.", "The gap of a halide in r²SCAN+rVV10 is typically 25 to 35% too narrow, by our tests."], "values": {"formation_energy_eV_per_atom": -1.664, "energy_above_hull_meV_per_atom": 31, "cohesive_energy_eV_per_atom": 3.24, "band_gap_eV": 2.56, "gap_is_direct": false, "least_direct_gap_eV": 2.89, "density_g_per_cm3": 4.7, "volume_Å3_per_atom": 22.77, "magnetic_order": "none", "dimensions_of_bonding": 2, "is_polar": false, "nearest_neighbours_Å": {"Cd–F": 2.28, "In–F": 2.43, "Cd–Cl": 2.59}, "neighbours": {"Cd": "2 F at 2.28 Å (180° apart) and 4 Cl at 2.59 Å [CdF₂Cl₄ octahedron]", "In": "3 F (1 at 2.43 and 2 at 2.49 Å) [InF₃, with angles of 68 and 98°]", "Cl": "2 Cd at 2.59 Å (93° apart)", "F": "1 Cd at 2.28 Å and 3 In (1 at 2.43 and 2 at 2.49 Å)"}, "shortest_distances_of_other_pairs_Å": {"Cd–Cd": 3.74, "In–In": 3.74, "Cd–In": 3.8}, "lowest_mixture_of_other_formulas": [{"formula": "CdCl2", "space_group": "R-3m", "share_of_atoms": 0.429, "formation_energy_eV_per_atom": -1.429, "structure_is_from": "the Materials Project"}, {"formula": "InF3", "space_group": "Pnma", "share_of_atoms": 0.381, "formation_energy_eV_per_atom": -2.841, "structure_is_by_analogy": true}, {"formula": "In", "share_of_atoms": 0.191}], "energy_above_that_mixture_meV_per_atom": 31}, "structure": {"cell": {"a": 12.796, "b": 3.742, "c": 7.025, "beta": 108.64}, "sites": [["Cd", "2a", 0, 0, 0], ["In", "4i", 0.2139, 0, 0.73], ["Cl", "4i", 0.4809, 0, 0.7366], ["F", "4i", 0.1856, 0, 0.0556]], "relaxed_in": "r²SCAN+rVV10", "before_relaxation": {"source": "a calculated one from the Alexandria database", "space_group": "C2/m", "cell": {"a": 13.361, "b": 3.854, "c": 7.477, "beta": 111.31}, "sites": [["Cd", "2a", 0, 0, 0], ["In", "4i", 0.2098, 0, 0.7425], ["Cl", "4i", 0.4706, 0, 0.7454], ["F", "4i", 0.1841, 0, 0.0544]]}}, "notes_on_the_results": {"notes": ["DFT reaches this structure both by itself and after a learned potential has taken the relaxation's first steps. No distortion of lower symmetry was looked for, except any that an order of spins or orbitals brings, so the crystal may be unstable against one.", "Through its 4 Cl and 2 F, Cd shares edges with 2 Cd, and corners with 6 In. Through its 3 F, In shares edges with 2 In, and corners with 3 Cd and 2 In (In–F–In 98°).", "The strongest bonds, judged by their lengths, form layers, and the shortest contact between those is Cl–Cl at 3.51 Å.", "The InF₃ in the mixture lies 9 meV per atom below a measured form, which is in space group R-3c (COD 1535574).", "No moments survive from a start with parallel spins.", "The band gap is indirect, from a point near k = (1, 0.33, 0) to a point near k = (0.77, 0, 0.18). The least direct gap lies at a point near k = (0.99, 0.45, −0.46). Here k is in the reciprocal axes of the conventional cell."]}, "run_times": {"relaxation_and_ground_state": ["The learned potential PET-MAD, first guess at the structure, which DFT may not use (7 atoms): 12 s on 4 vCPUs (AMD EPYC).", "r²SCAN+rVV10 single point, 2 runs (7 atoms, spin-polarised): 13 s (72 k-points) and 13 s (60 k-points) on 4 vCPUs (Intel Xeon).", "r²SCAN+rVV10 relaxation, 3 runs (7 atoms): from 10 s (36 k-points, 6 steps) to 16 s (36 k-points, 5 steps) on 4 vCPUs (Intel Xeon), summing to 40 s.", "r²SCAN+rVV10 relaxation (7 atoms, 240 k-points, 2 steps): 10 s on 16 vCPUs (Intel Xeon).", "r²SCAN+rVV10 single point with band energies (7 atoms, 72 k-points, bands at 139 k-points): 6 s on 16 vCPUs (AMD EPYC).", "r²SCAN+rVV10 single point with band energies, 2 runs (7 atoms, 72 k-points): 13 s (bands at 45 k-points) and 14 s (bands at 59 k-points) on 4 vCPUs (Intel Xeon).", "Together these used 11 vCPU-minutes."]}}